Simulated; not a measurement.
{"step": "H2O* + Cl* → HCl* + OH*", "covered_by": "Cl*, 6 in the cell, or 5.6 a nm²", "face": "Rh(211)", "about": "Part of a network of reactions for the thermal atomic layer deposition of Rh on itself. The slab was cut from the crystal at rev-vdW-DF2's lattice (a = 3.811 Å), and is 8.4 Å thick, with its lowest 50% of atoms held. It has (111) terraces three atoms wide, between (100) steps. In rev-vdW-DF2's tests of this slab with Cl, CO and an adatom, a finer k-mesh than the energies' moved an energy of adsorption by up to 0.02 eV (1.3%), a wider cell (where the site was the same) by 0.006 eV (0.4%), and more held layers by 0.03 eV (1.7%), where the percentages are of those energies' mean size. The clean slab has no moment in rev-vdW-DF2, but r²SCAN+rVV10 has a magnetic state that is 2 meV an atom lower, which isn't used.", "method": "Plane-wave PAW DFT in our DFT code. rev-vdW-DF2 made the structures and vibrations, from starts that learned potentials proposed, and r²SCAN+rVV10, optB88-vdW and RPBE are single points on those structures. optB88-vdW is close kin to rev-vdW-DF2, so their agreement shows little. RPBE has no dispersion, so it binds large fragments too weakly, to the slab and to each other. A star marks what is adsorbed. Energies are electronic, with no zero-point energy unless they say so. PET-MAD ran with D3 dispersion. The slab is Rh72, with its lowest 36 atoms held, in a cell of 1.07 nm² by 25 Å, with a dipole correction. Its k-mesh is 2×2 shifted for structures and 3×3 for energies, which are extrapolated from a Gaussian smearing of 0.2 eV. Each energy had a search for lower electronic states. rev-vdW-DF2's also tested for a magnet, and the other methods have spin only where it found one. In a bond or a structure the slab's atoms are marked (s) and the layer's (l), and z is from the slab's highest atom under the layer alone. Atoms count as bonded within 1.22 times the sum of their covalent radii plus 0.1 Å, and hollows of different stacking aren't told apart. Wavenumbers are with the slab held still, so by the reduced mass the stretch of a bond to one of its atoms is too low, by up to about half where that atom is much the lighter. The layer is held still too, so the stretch of a heavy atom's bond to one of its light atoms can be several times too low. The layer's copies are spectators, and whatever the equation names is added to them. Every structure has that same count, which stay whole on the slab but are arranged anew, and its energy is taken against the layer alone, as its own search arranged it, which needn't be the lowest way. What is added can squeeze the spectators into the rest of a small cell, which can cost more than on a wide face at this coverage. Only a metal atom that is added, bare or in a complex, may bond to spectators, and not if one of its ligands is their like. Any other bond to one counts as another species, and so as another step. Whether such a layer would form, or last at a process's temperature, isn't tested here. Each reactant and product is at its lowest found, in a cell of its own with the whole layer.", "the_layer_alone_in_rev-vdW-DF2": {"copies_by_their_bonds": {"Cl to 3 Rh": 3, "Cl to 2 Rh": 3}}, "search": "The learned potential PET-MAD began 18 scans and 40 guesses with the bonds half made, tried tops in 64 further arrangements of the spectators, and refined the lowest. DFT tried 3 of its lowest paths, and a lower one may exist. Moves between sites, of the spectators too, are taken to be faster than the step.", "known_errors": ["Against 15 barriers of small molecules on Ru, Rh, Ir and NiAl, derived from measurements (three are those of functionals that match molecular beams, one of them RPBE), the mean absolute error was 0.41 eV (46% of the mean size) in rev-vdW-DF2, 0.50 (55%) in r²SCAN+rVV10, 0.35 (39%) in optB88-vdW and 0.16 (18%) in RPBE. On average rev-vdW-DF2 put the 7 from the gas 0.56 eV (77%) too low, the 5 splittings on the surface 0.29 eV (31%) too low and the 3 recombinations 0.28 eV (22%) too high. In rev-vdW-DF2, 29 differences between them of over 0.2 eV (0.87 on average) were 58% off, and 86% had the right sign. So rev-vdW-DF2 missed our pass mark (0.2 eV and 25%, with differences under 50% off and 85% right in sign). RPBE met it. Trends between faces are barely tested. No measured case had a halogen, a precursor or a large ligand, or was on Mo or a silicide.", "That check is of clean faces. Among spectators only two values were checked, water's binding among O on Ru and CO's barrier to burning among O on Rh (with 0.44 of a layer, against the measured 0.5), and the mean absolute error was 0.18 eV (20% of the mean size) in rev-vdW-DF2, 0.33 (37%) in r²SCAN+rVV10, 0.18 (21%) in optB88-vdW and 0.27 (30%) in RPBE. These are too few for a pass.", "A lower arrangement may exist. A fragment that is no step's reactant has seldom had such a start.", "Of 161 random states and tops on covered faces, a search twice as long from another seed found one lower by over 0.1 eV for 29 (18%), by 1.12 eV at most, and only a higher one for 25. It found one for 1 of the 2 that had none.", "In 14 random cases with no spin in the narrower cells, VASP's r²SCAN+rVV10 gave the saddles' heights over their two ends within 0.008 eV of this program's on average (1.0% of their mean size), and 0.04 eV at worst."], "outcome": "The top is a saddle that was converged on DFT's forces, with a negative curvature along its mode. DFT relaxations from its two sides gave the structures before and after it. Those could stop at 0.05 eV/Å, so either may be a shelf and no true minimum.", "top_above_the_reactants_eV": {"covered": {"rev-vdW-DF2": 1.49, "r²SCAN+rVV10": 1.6, "optB88-vdW": 1.45, "RPBE": 1.51, "range": "0.15 eV, 10% of their mean size (0.15 eV without RPBE)"}, "clean": {"rev-vdW-DF2": 1.23, "r²SCAN+rVV10": 1.29, "optB88-vdW": 1.21, "RPBE": 1.22}}, "top_above_the_products_eV": {"covered": {"rev-vdW-DF2": 0.51, "r²SCAN+rVV10": 0.5, "optB88-vdW": 0.54, "RPBE": 0.64, "range": "0.14 eV, 26% of their mean size (0.04 eV without RPBE)"}}, "reaction_energy_eV": {"covered": {"rev-vdW-DF2": 0.98, "r²SCAN+rVV10": 1.1, "optB88-vdW": 0.91, "RPBE": 0.87, "range": "0.23 eV, 24% of their mean size (0.19 eV without RPBE)", "signs": "agree"}}, "rise_of_the_top_from_the_clean_face_eV": {"rev-vdW-DF2": 1.14, "r²SCAN+rVV10": 1.11, "optB88-vdW": 1.13, "RPBE": 1.58, "range": "0.47 eV, 38% of their mean size (0.03 eV without RPBE)", "signs": "agree"}, "rates": {"about": "By transition-state theory, at kT/h over the highest in free energy of the top and the two sides, with no tunnelling, diffusion or count of equivalent paths. Where two fragments meet, a constant is per site, and is to be multiplied by both coverages. The adsorbate's atoms vibrate harmonically on a rigid slab, with imaginary modes and those under 50 cm⁻¹ raised to that, which understates the entropy of what is loosely bound. They leave out the layer's own vibrations and the entropy of its arrangements.", "°C": [200, 300, 400], "forward": {"rev-vdW-DF2_zero_point_change_to_the_top_eV": -0.1, "rev-vdW-DF2_prefactor_over_the_top_at_300_°C_per_s": "3.1e+12", "log10_rate_constant_per_s": {"rev-vdW-DF2": [-2.3, 0.3, 2.1], "r²SCAN+rVV10": [-3.4, -0.6, 1.3], "optB88-vdW": [-1.8, 0.7, 2.5], "RPBE": [-2.4, 0.2, 2.0], "range": [1.6, 1.3, 1.2], "range_without_RPBE": [1.6, 1.3, 1.2]}}, "backward": {"rev-vdW-DF2_zero_point_change_to_the_top_eV": -0.01, "rev-vdW-DF2_prefactor_over_the_top_at_300_°C_per_s": "5.0e+12", "log10_rate_constant_per_s": {"rev-vdW-DF2": [7.3, 8.3, 8.9], "r²SCAN+rVV10": [7.5, 8.4, 9.1], "optB88-vdW": [7.0, 8.0, 8.7], "RPBE": [6.0, 7.2, 8.0], "range": [1.5, 1.2, 1.1], "range_without_RPBE": [0.5, 0.4, 0.4]}}}, "in_rev-vdW-DF2": {"apart": {"H2O*": "O to 1 Rh", "Cl*": "Cl to 2 Rh", "HCl*": "Cl to 1 Rh", "OH*": "O to 2 Rh"}, "along_the_path": {"before": {"eV_against_the_top_on_the_structures_mesh": -1.17, "parting_O1–H2_Å": 0.99, "forming_H2–Cl4_Å": 2.16, "bonded": "O to 1 Rh; Cl to 1 Rh"}, "top": {"eV_against_the_top_on_the_structures_mesh": 0.0, "parting_O1–H2_Å": 2.39, "forming_H2–Cl4_Å": 1.32, "bonded": "O to 2 Rh; Cl to 1 Rh"}, "after": {"eV_against_the_top_on_the_structures_mesh": -0.03, "parting_O1–H2_Å": 2.85, "forming_H2–Cl4_Å": 1.35, "bonded": "O to 2 Rh; Cl to 1 Rh"}}, "at_the_top": {"bonds_to_the_slab_Å": {"O1–Rh(s)": [2.06, 2.08], "Cl4–Rh(s)": [2.48]}, "own_bonds_Å": {"O1–H3": 0.99, "H2–Cl4": 1.32}, "bader_charge_e": -0.31, "bader_charges_e": {"O1": -0.97, "H2": 0.34, "H3": 0.56, "Cl4": -0.25}, "work_function_eV": {"the_layer_alone": 5.68, "with_it": 5.48}, "wavenumbers_cm-1": "274i 76 88 154 191 321 420 543 767 828 2523 3399", "to_the_nearest_spectators_Å": ["H3–Cl(l) 2.39", "H2–Cl(l) 2.47", "H3–Cl(l) 3.09"], "structure_Å": "O1 0.00 0.00 0.69; H2 1.56 -1.27 1.98; H3 -0.59 0.68 1.10; Cl4 1.16 -2.48 2.32; Rh(s) 0.15 0.29 -1.37; Rh(s) -1.27 -1.46 -0.02; Rh(s) 0.85 -3.13 -0.05; Cl(l) -2.77 1.01 2.04; Cl(l) 3.46 0.13 1.26; Cl(l) -0.52 3.76 1.28"}}, "run_times": ["a search for a fragment's layers with the learned potential PET-MAD (90 atoms): 3,252 s on 16 vCPUs (AMD EPYC).", "anneals by molecular dynamics, and relaxations with a learned potential, and not DFT (78 atoms): 102 s on one shared H100.", "relaxations with a learned potential, and not DFT (78 atoms): 1 s on one shared H100.", "rev-vdW-DF2 relaxation of a slab in our DFT code, 4 runs (78 atoms): 85 to 139 s each on 16 vCPUs (AMD EPYC).", "rev-vdW-DF2 single point on a slab in our DFT code, with a search for lower electronic states, 3 runs (78 to 82 atoms): 26 to 336 s each on 16 vCPUs (AMD EPYC).", "a search for a fragment's poses with the learned potential PET-MAD (75 atoms): 147 s on 16 vCPUs (AMD EPYC).", "a search for a step's saddles with the learned potential PET-MAD, 2 runs (76 to 82 atoms): 1,349 to 1,670 s each on 16 vCPUs (AMD EPYC, Intel Xeon).", "a search for a fragment's poses among spectators with the learned potential PET-MAD (81 atoms): 289 s on 16 vCPUs (AMD EPYC).", "rev-vdW-DF2 search for a saddle and its ends in our DFT code, with the learned potential PET-MAD choosing the steps (82 atoms): 1,374 s on 16 vCPUs (AMD EPYC).", "r²SCAN+rVV10 single point on a slab in our DFT code, with a search for lower electronic states, 2 runs (78 to 82 atoms): 249 to 363 s each on 16 vCPUs (AMD EPYC).", "optB88-vdW single point on a slab in our DFT code, with a search for lower electronic states, 2 runs (78 to 82 atoms): 74 to 82 s each on 16 vCPUs (AMD EPYC).", "RPBE single point on a slab in our DFT code, with a search for lower electronic states, 2 runs (78 to 82 atoms): 51 to 60 s each on 16 vCPUs (AMD EPYC).", "rev-vdW-DF2 force constants of an adsorbate by finite differences in our DFT code (82 atoms): 337 s on 16 vCPUs (AMD EPYC)."]}